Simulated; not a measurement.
{"formula": "Sr3Au4Bi4", "space_group": "Immm", "property": "relaxed structure and formation energy", "method": {"name": "r²SCAN+rVV10", "program": "dft"}, "notes": ["A learned potential took the relaxation's first steps, and DFT finished it. No distortion of lower symmetry was looked for, except any that an order of spins or orbitals brings, so the crystal may be unstable against one.", "The values with spin–orbit coupling rest on a further run, with no atom moved. All the others leave it out. In our tests on four compounds of Pb, formation energies lay 0.12 eV per atom below measured enthalpies on average without the coupling, and 0.03 below with it.", "The hull is built from a list of measured and predicted phases of these elements, in the same method. Most of those were relaxed by a learned potential and then loosely by DFT, which in a few left the potential's cell as it was.", "In our tests the cohesive energies of 22 transition metals missed by 0.4 eV per atom on average, and a compound carries its elements' errors in proportion.", "Without spin–orbit coupling, which lowers free atoms of Tl, Pb, Bi and Po, the cohesive energy is too high.", "The states at the Fermi level are averaged over about 0.1 eV.", "A label such as Sr1 counts that element's sites, in the structure's order.", "The formation energy is relative to fcc Sr (ferromagnetic in r²SCAN+rVV10, unlike the real metal; the moments lower that metal by about 8 meV per Sr atom), fcc Au and rhombohedral Bi.", "Our list of phases has no other structure of this formula, so none was compared."], "values": {"formation_energy_eV_per_atom": -0.614, "energy_above_hull_meV_per_atom": 70, "cohesive_energy_eV_per_atom": 3.46, "band_gap_eV": 0.0, "states_at_fermi_level_per_eV_per_atom": 0.25, "unenhanced_sommerfeld_coefficient_mJ_per_K2_per_mol_of_atoms": 0.59, "density_g_per_cm3": 9.81, "volume_Å3_per_atom": 29.03, "magnetic_order": "none", "formation_energy_with_spin_orbit_eV_per_atom": -0.592, "band_gap_with_spin_orbit_eV": 0.0, "states_at_fermi_level_with_spin_orbit_per_eV_per_atom": 0.27, "dimensions_of_bonding": 3, "is_polar": false, "nearest_neighbours_Å": {"Au–Au": 2.65, "Au–Bi": 2.73, "Sr–Au": 3.54}, "neighbours": {"Sr1": "8 Au at 3.54 Å and 4 Bi at 3.61 Å", "Sr2": "6 Au (4 at 3.54 and 2 at 3.68 Å) and 8 Bi (4 at 3.57, 2 at 3.91 and 2 at 4.00 Å)", "Au1": "1 Au at 2.65 Å, 2 Bi at 2.80 Å and 6 Sr (4 at 3.54 and 2 at 3.68 Å)", "Au2": "5 Bi (1 at 2.73, 2 at 2.96 and 2 at 3.01 Å) and 4 Sr at 3.54 Å", "Bi1": "4 Au (2 at 2.96 and 2 at 3.01 Å), 4 Bi at 3.28 Å and 4 Sr (2 at 3.91 and 2 at 4.00 Å)", "Bi2": "3 Au (1 at 2.73 and 2 at 2.80 Å) and 6 Sr (4 at 3.57 and 2 at 3.61 Å)"}, "lowest_mixture_of_other_formulas": [{"formula": "SrAuBi", "space_group": "P6_3/mmc", "share_of_atoms": 0.75, "formation_energy_eV_per_atom": -0.83}, {"formula": "SrAu5", "space_group": "P6/mmm", "share_of_atoms": 0.136, "formation_energy_eV_per_atom": -0.455, "structure_is_from": "the Materials Project"}, {"formula": "Bi", "share_of_atoms": 0.114}], "energy_above_that_mixture_meV_per_atom": 70}, "structure": {"cell": {"a": 4.541, "b": 4.74, "c": 29.674}, "sites": [["Sr", "2a", 0, 0, 0], ["Sr", "4j", 0.5, 0, 0.358], ["Au", "4i", 0, 0, 0.4554], ["Au", "4j", 0.5, 0, 0.1866], ["Bi", "4i", 0, 0, 0.2507], ["Bi", "4j", 0.5, 0, 0.0946]], "relaxed_in": "r²SCAN+rVV10", "before_relaxation": {"source": "a calculated one from the Alexandria database", "space_group": "Immm", "cell": {"a": 4.622, "b": 4.774, "c": 30.342}, "sites": [["Sr", "2a", 0, 0, 0], ["Sr", "4j", 0.5, 0, 0.3576], ["Au", "4i", 0, 0, 0.4557], ["Au", "4j", 0.5, 0, 0.1862], ["Bi", "4i", 0, 0, 0.2501], ["Bi", "4j", 0.5, 0, 0.0947]]}}, "notes_on_the_results": {"notes": ["No lower state came from starting with parallel spins.", "Its electrons could fill whole bands, but these overlap the next by at least 1.30 eV."], "on_the_method": {"known_error": "On compounds with a large volume per atom in our tests, it missed measured formation enthalpies by 0.06 eV per atom and volumes by 1.7% on average. Its competing phases and elements may have used any of our builds. Put on one zero, their energies agreed within 0.13 meV per atom in nine of ten, but about one magnetic run in fifty ended in another state."}}, "run_times": {"relaxation_and_ground_state": ["The learned potential PET-MAD, first guess at the structure, which DFT may not use (11 atoms): 10 s on 4 vCPUs (AMD EPYC).", "r²SCAN+rVV10 single point, 2 runs (11 atoms): 13 s (120 k-points, light settings) and 15 s (25 k-points, spin-polarised) on 4 vCPUs (AMD EPYC).", "r²SCAN+rVV10 single point, 3 runs (11 atoms): from 8 s to 9 s (both of those: 120 k-points, spin-polarised, light settings) on 16 vCPUs (AMD EPYC), summing to 25 s.", "r²SCAN+rVV10 relaxation, 2 runs (11 atoms, 5 steps): 14 s (120 k-points) and 26 s (288 k-points) on 16 vCPUs (AMD EPYC).", "r²SCAN+rVV10 single point with band energies (11 atoms, 144 k-points, bands at 156 k-points): 21 s on 16 vCPUs (AMD EPYC).", "r²SCAN+rVV10 single point with density of states (11 atoms, 81 k-points, 648-point k-mesh for the density of states): 13 s on 16 vCPUs (AMD EPYC).", "r²SCAN+rVV10+SOC single point with density of states (11 atoms, 81 k-points, 648-point k-mesh for the density of states): 50 s on 16 vCPUs (AMD EPYC).", "Together these used 42 vCPU-minutes."]}}